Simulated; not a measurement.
{"material": "amorphous Al₂Ba₂O₅ on GaN", "family": "amorphous insulators on GaN and silicon carbide", "design": {"channel": "GaN", "host": "Al", "guest": "Ba", "share": 0.5, "nitrogen": 0}, "what": "one cell of amorphous Al₂Ba₂O₅", "formula": "Al24Ba24O60", "method": "Quenched from the melt with the learned potential PET-MAD, which also gave the vibrations, and relaxed with its cell in r²SCAN (our DFT code). The gap with vibrations is from one snapshot, so its difference from the gap at rest is noisy. A gap is at Γ. It passes over one filled level for every 20 anions, and up to as many empty ones that are spread over fewer than ten atoms. Our DFT code is version 0.2.0, and VASP is version 6.6.1, in our patched build r10. PET-MAD gives forces in two ways, as the gradient of its energy and by a quicker direct prediction, which needn't agree with it. This cell was quenched with the gradient, and the glasses in the method's own check against measurements with the direct forces. The optical permittivity is from r²SCAN in VASP.", "check_against_measurements": {"summary": "Barriers for holes were compared with 18 photoemission values from three groups, mostly of simple oxides on GaN. A change of insulator within one group's values was 0.63 eV off, against 1.03 eV for predicting no change, but among the metal oxides alone it was hardly better than predicting no change. Barriers for electrons failed the same check (1.6 eV off, no better than no change), and oxynitrides, the interface's own dipole and the other properties are unchecked.", "properties": {"barrier for holes": {"bar": "missed, with an error in a change of 0.63 eV, where 0.5 was allowed and predicting no change gives 1.03", "least_change_taken_as_resolved": "0.65 eV"}}, "failed": {"barrier for electrons": "an error in a change of 1.63 eV, against a bar of 0.50 and 1.60 for predicting no change"}}, "known_limit": "Against 12 measured cases on GaN and SiC, ten of this method's conduction edges were within about 0.8 eV, as often high as low. MgO's was about 3 eV too low, and that of an oxide of Al and Ti 1.5 eV too high. So a change in the barrier for electrons between insulators was no better than predicting none.", "caveats": ["By our own rule, a cell is partly crystallised if its cations' strongest Bragg peak is over half a perfect crystal's. Glassy ones have 0.15 to 0.4 of it, and some lie between.", "The hybrid's gaps of these glasses can miss those of real films by about 2 eV either way. Silica's is 9.9 eV against a measured 8.9 (Afanas'ev and Stesmans, 2000), and MgO's barriers on GaN are 2.3 eV for holes and 0.1 for electrons, against a measured 1.2 and 2.8 (Supardan and colleagues, 2019)."], "quench_ps": 13.8, "partly_crystallised": false, "density_g_cm3": 4.091, "optical_permittivity_zz": 2.859, "gap_ev": {"r2scan": 3.093, "hse06": 3.989, "dielectric_dependent_pbe0": 5.554, "dielectric_dependent_pbe0_with_vibrations": 5.415}, "cations": {"Al": {"anions_around": 4.0, "median_bond_angstrom": 1.766}, "Ba": {"anions_around": 5.583, "median_bond_angstrom": 2.706}}, "largest_force_left_ev_angstrom": 0.024, "structure_from_learned_potential": {"lattice_angstrom": [[12.694, 0.0, 0.0], [0.0, 12.694, 0.0], [0.0, 0.0, 12.694]], "sites_fractional": [["Ba", 0.8438, 0.9018, 0.3751], ["Al", 0.6789, 0.8349, 0.1577], ["Ba", 0.2224, 0.6283, 0.2881], ["O", 0.6071, 0.884, 0.0516], ["Al", 0.8975, 0.7135, 0.1695], ["O", 0.2697, 0.4572, 0.1999], ["Al", 0.7707, 0.3966, 0.9246], ["Ba", 0.2482, 0.9562, 0.8249], ["O", 0.7057, 0.1288, 0.7586], ["O", 0.68, 0.3662, 0.0202], ["O", 0.6064, 0.7252, 0.8192], ["Ba", 0.7216, 0.7484, 0.6374], ["O", 0.7621, 0.0772, 0.9849], ["O", 0.2393, 0.2565, 0.4724], ["O", 0.7978, 0.7836, 0.103], ["O", 0.8483, 0.3193, 0.4165], ["Ba", 0.2778, 0.5175, 0.7293], ["Ba", 0.6025, 0.0737, 0.1251], ["Al", 0.3281, 0.9194, 0.1576], ["Ba", 0.3317, 0.1621, 0.026], ["Al", 0.3295, 0.3469, 0.5265], ["Al", 0.9483, 0.4571, 0.0815], ["O", 0.1682, 0.2441, 0.1949], ["O", 0.0371, 0.8777, 0.8434], ["Ba", 0.2838, 0.1427, 0.32], ["O", 0.1832, 0.893, 0.6399], ["O", 0.6095, 0.9071, 0.6229], ["Al", 0.7156, 0.1654, 0.8957], ["Al", 0.124, 0.482, 0.5191], ["O", 0.5181, 0.3808, 0.8625], ["O", 0.1007, 0.5509, 0.6368], ["O", 0.5801, 0.1815, 0.9307], ["O", 0.444, 0.9257, 0.783], ["O", 0.2141, 0.0007, 0.4448], ["O", 0.3986, 0.0337, 0.1947], ["Ba", 0.4828, 0.1807, 0.7355], ["O", 0.9366, 0.5921, 0.1187], ["Al", 0.2261, 0.2486, 0.7484], ["O", 0.6803, 0.5495, 0.385], ["Al", 0.4792, 0.6948, 0.2132], ["Ba", 0.3876, 0.4995, 0.9841], ["O", 0.8591, 0.277, 0.6363], ["O", 0.25, 0.7996, 0.4447], ["Ba", 0.6478, 0.9369, 0.8378], ["O", 0.1465, 0.3451, 0.8137], ["Ba", 0.0836, 0.6965, 0.9589], ["Al", 0.1231, 0.2328, 0.5385], ["O", 0.254, 0.3417, 0.0093], ["O", 0.3974, 0.6395, 0.8371], ["O", 0.5437, 0.5385, 0.6932], ["O", 0.8897, 0.4544, 0.9567], ["Al", 0.7034, 0.6787, 0.3419], ["Ba", 0.8993, 0.4989, 0.3346], ["O", 0.0802, 0.5586, 0.4143], ["O", 0.0086, 0.1684, 0.4866], ["O", 0.9114, 0.3773, 0.1842], ["O", 0.0478, 0.8596, 0.3557], ["O", 0.6159, 0.7327, 0.2394], ["O", 0.4284, 0.6243, 0.3197], ["O", 0.48, 0.6156, 0.1031], ["Ba", 0.4541, 0.5854, 0.5047], ["Al", 0.9343, 0.8047, 0.7816], ["Ba", 0.6622, 0.3729, 0.4807], ["O", 0.4519, 0.3616, 0.4629], ["Al", 0.9279, 0.2803, 0.5178], ["Al", 0.2714, 0.9099, 0.538], ["Al", 0.5042, 0.6607, 0.7543], ["O", 0.1413, 0.1793, 0.6632], ["O", 0.0143, 0.7888, 0.1454], ["O", 0.4024, 0.9368, 0.5574], ["O", 0.7219, 0.4808, 0.8242], ["O", 0.2974, 0.9238, 0.0232], ["O", 0.1831, 0.5365, 0.9051], ["Al", 0.7545, 0.2533, 0.7191], ["Ba", 0.9646, 0.466, 0.7547], ["Al", 0.1921, 0.3647, 0.1349], ["Ba", 0.0732, 0.7294, 0.5551], ["O", 0.6931, 0.7742, 0.4407], ["O", 0.3997, 0.8072, 0.1971], ["O", 0.6929, 0.9382, 0.2518], ["Ba", 0.9043, 0.9494, 0.0041], ["O", 0.2649, 0.4717, 0.5165], ["O", 0.9477, 0.6683, 0.8127], ["O", 0.6437, 0.3301, 0.6815], ["O", 0.8162, 0.8394, 0.8443], ["O", 0.3241, 0.3146, 0.6656], ["Al", 0.6033, 0.4372, 0.7663], ["Al", 0.1814, 0.8918, 0.3686], ["Al", 0.4791, 0.8773, 0.6579], ["Ba", 0.9746, 0.2069, 0.2532], ["O", 0.7915, 0.2775, 0.8546], ["O", 0.081, 0.4183, 0.0574], ["O", 0.4677, 0.7368, 0.6417], ["O", 0.0504, 0.359, 0.5365], ["O", 0.921, 0.8306, 0.6429], ["O", 0.8373, 0.7008, 0.2955], ["Al", 0.1563, 0.4064, 0.937], ["Al", 0.5613, 0.3128, 0.9791], ["O", 0.2976, 0.1591, 0.8257], ["O", 0.4725, 0.3049, 0.083], ["Al", 0.0547, 0.8979, 0.2183], ["Ba", 0.4492, 0.7882, 0.9704], ["Ba", 0.7617, 0.6592, 0.9311], ["Ba", 0.5371, 0.8906, 0.4024], ["Ba", 0.022, 0.0131, 0.6454], ["Ba", 0.4665, 0.4326, 0.2428], ["O", 0.1997, 0.9123, 0.2305], ["O", 0.9775, 0.0063, 0.1968]]}, "structure_after_r2scan": {"lattice_angstrom": [[12.261, 0.058, 0.502], [0.058, 12.495, 0.217], [0.502, 0.217, 13.014]], "sites_fractional": [["Ba", 0.8246, 0.9092, 0.3738], ["Al", 0.6846, 0.8332, 0.1527], ["Ba", 0.2311, 0.6391, 0.2865], ["O", 0.6169, 0.8761, 0.0461], ["Al", 0.9057, 0.7137, 0.1747], ["O", 0.2156, 0.4968, 0.1609], ["Al", 0.7463, 0.4087, 0.9242], ["Ba", 0.2421, 0.9472, 0.807], ["O", 0.7719, 0.1296, 0.7624], ["O", 0.649, 0.3591, 0.0167], ["O", 0.5989, 0.7315, 0.8061], ["Ba", 0.7203, 0.7452, 0.6284], ["O", 0.7929, 0.1042, 0.9996], ["O", 0.2673, 0.243, 0.4842], ["O", 0.812, 0.7821, 0.1026], ["O", 0.8778, 0.3118, 0.4053], ["Ba", 0.2796, 0.5097, 0.7363], ["Ba", 0.5968, 0.0725, 0.1122], ["Al", 0.3344, 0.9128, 0.1601], ["Ba", 0.2902, 0.1466, 0.0302], ["Al", 0.344, 0.3382, 0.5425], ["Al", 0.9133, 0.4594, 0.0861], ["O", 0.1544, 0.259, 0.2069], ["O", 0.0421, 0.8691, 0.8453], ["Ba", 0.3098, 0.1771, 0.3074], ["O", 0.1783, 0.9111, 0.6283], ["O", 0.6296, 0.9183, 0.6237], ["Al", 0.7474, 0.1697, 0.8954], ["Al", 0.1381, 0.4813, 0.5252], ["O", 0.4923, 0.3682, 0.8676], ["O", 0.1064, 0.5499, 0.6394], ["O", 0.6006, 0.1698, 0.9109], ["O", 0.4478, 0.9417, 0.7671], ["O", 0.2264, 0.0244, 0.4303], ["O", 0.4086, 0.0109, 0.2175], ["Ba", 0.4746, 0.1727, 0.7336], ["O", 0.9422, 0.588, 0.1289], ["Al", 0.2126, 0.2345, 0.7579], ["O", 0.6908, 0.5378, 0.3736], ["Al", 0.4913, 0.6779, 0.1975], ["Ba", 0.3769, 0.5005, 0.0018], ["O", 0.8576, 0.3091, 0.6211], ["O", 0.2668, 0.8231, 0.4372], ["Ba", 0.6537, 0.9524, 0.8184], ["O", 0.1179, 0.3165, 0.8279], ["Ba", 0.0803, 0.6858, 0.9647], ["Al", 0.1393, 0.2154, 0.5451], ["O", 0.2371, 0.3439, 0.0088], ["O", 0.3794, 0.649, 0.8455], ["O", 0.5217, 0.5365, 0.6999], ["O", 0.8498, 0.4783, 0.9726], ["Al", 0.7024, 0.6749, 0.3405], ["Ba", 0.9241, 0.5028, 0.3346], ["O", 0.0926, 0.5624, 0.4255], ["O", 0.0165, 0.1588, 0.5067], ["O", 0.8372, 0.3933, 0.1864], ["O", 0.0476, 0.8696, 0.3674], ["O", 0.6247, 0.7213, 0.2316], ["O", 0.4395, 0.6052, 0.3055], ["O", 0.5232, 0.607, 0.0863], ["Ba", 0.4724, 0.5787, 0.4912], ["Al", 0.9327, 0.8015, 0.7924], ["Ba", 0.6812, 0.363, 0.4958], ["O", 0.4809, 0.3481, 0.4985], ["Al", 0.9472, 0.2829, 0.5132], ["Al", 0.2765, 0.9354, 0.5285], ["Al", 0.4912, 0.6673, 0.7524], ["O", 0.143, 0.163, 0.6708], ["O", 0.0289, 0.7856, 0.1583], ["O", 0.4133, 0.9515, 0.5486], ["O", 0.6934, 0.4913, 0.8297], ["O", 0.3117, 0.9348, 0.0303], ["O", 0.1413, 0.5173, 0.8934], ["Al", 0.769, 0.2666, 0.7222], ["Ba", 0.9635, 0.4754, 0.768], ["Al", 0.1659, 0.375, 0.1298], ["Ba", 0.0845, 0.7399, 0.5588], ["O", 0.6622, 0.7596, 0.4384], ["O", 0.3976, 0.7855, 0.1813], ["O", 0.6858, 0.9347, 0.2436], ["Ba", 0.9139, 0.9483, 0.0083], ["O", 0.283, 0.4668, 0.5235], ["O", 0.9381, 0.6657, 0.8297], ["O", 0.6415, 0.3253, 0.6974], ["O", 0.8169, 0.8541, 0.8604], ["O", 0.3169, 0.3076, 0.6788], ["Al", 0.5837, 0.4343, 0.772], ["Al", 0.1848, 0.9125, 0.3683], ["Al", 0.489, 0.8885, 0.6454], ["Ba", 0.9507, 0.2116, 0.2308], ["O", 0.7994, 0.3, 0.8514], ["O", 0.0382, 0.3857, 0.0593], ["O", 0.4692, 0.7455, 0.6388], ["O", 0.0729, 0.3517, 0.5339], ["O", 0.9193, 0.8248, 0.6575], ["O", 0.842, 0.7055, 0.3011], ["Al", 0.1283, 0.3866, 0.939], ["Al", 0.5418, 0.2867, 0.9695], ["O", 0.2862, 0.1473, 0.835], ["O", 0.4573, 0.248, 0.0771], ["Al", 0.0543, 0.8971, 0.2292], ["Ba", 0.4533, 0.7962, 0.963], ["Ba", 0.7374, 0.6741, 0.9382], ["Ba", 0.4973, 0.8769, 0.3686], ["Ba", 0.9858, 0.024, 0.668], ["Ba", 0.6299, 0.4513, 0.1923], ["O", 0.2009, 0.9157, 0.2307], ["O", 0.9661, 0.0022, 0.2073]]}, "run_times": ["r²SCAN and HSE06 on the channel's crystal in our DFT code (4 atoms): 11 s on 16 vCPUs (Intel Xeon).", "melt and quench of the insulator on the channel with PET-MAD, 10 runs (285 atoms): 631 to 1,203 s each on 16 vCPUs (AMD EPYC, Intel Xeon).", "r²SCAN relaxation of the stack in our DFT code, 10 runs (375 atoms): 346 to 986 s each on 16 vCPUs (AMD EPYC, Intel Xeon).", "melt, quench and vibrations of the glass with PET-MAD, on its energy's gradient, 6 runs (108 atoms): 2,000 to 3,455 s each on 4 vCPUs (AMD EPYC, Intel Xeon).", "r²SCAN relaxation of the glass in our DFT code, 6 runs (108 atoms): 243 to 555 s each on 16 vCPUs (AMD EPYC, Intel Xeon).", "levels of the glass in our DFT code, once with HSE06 and twice with dielectric-dependent PBE0, 6 runs (108 atoms): 201 to 757 s each on 16 vCPUs (AMD EPYC, Intel Xeon)."]}